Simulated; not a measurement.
{"material": "amorphous Ge₃₄Si₃₀Te₃₆", "family": "selector and phase-change alloys", "design": {"base": "Si", "second": "Te", "second_percent": 36, "third": "Ge", "third_percent": 34, "fourth": null, "fourth_percent": 0}, "nominal_atomic_percent": {"Ge": 34.0, "Si": 30.0, "Te": 36.0}, "method": "One cell of this glass, which learned potentials quenched from the melt and DFT then relaxed. One cell's values scatter about the glass's. The melts were cooled under a load, which was chosen to bring six trial glasses near their measured densities. So fast a quench leaves more disorder than a real glass has, and the composition may really crystallise or unmix. VASP then calculated the cells in r²SCAN+rVV10 at one k-point, without spin. A cell counts as relaxed if no force is over 0.15 eV/Å. A learned potential proposes how the ions follow a strain or a field, and directions in which it slides are pinned. That can leave one cell's modulus a fifth too high. The moduli are Voigt's averages, an upper bound. Neighbours are counted within 0.4 Å of the sum of their covalent radii but not across four-membered rings, and their means are over the atoms. The mean bond length averages each kind of bond's median. The formation energy is from the elements' crystals and molecules, whose runs had their own cutoff and k-meshes, with no correction. The electrons' responses are plain r²SCAN's. The spectrum is of independent electrons on a finer mesh, with the empty bands raised by HSE06's shift. Tauc's line is fitted where α is 100,000 to 400,000 per cm. The index is at 1550 nm, from that spectrum alone. The index leaves out the defects' absorption, below the Tauc gap or under 0.25 eV in r²SCAN. A nearly gapless cell's index can be a fifth from the others'.", "check_against_measurements": {"summary": "Against measurements on chalcogenide films and glasses, this method's mean error, and its root-mean-square error in a change, were: density 3% low and 4% (32 cases, and 1 with no value); Young's modulus 14% low and 20% (32 cases); index 7% high and 11% (18 cases); dielectric constant κ 4% high and 24% (8 cases, and 2 with no value); Tauc gap 22% low and 29% (27 cases). Over amorphous materials of all sorts, they were 1% high and 2% for 50 bond lengths, and 1% high and 13% for 53 coordination numbers. Between like materials the Tauc gap did no better than predicting no change. There were too few cases to judge dielectric constant κ. No formation energy or thermal conductivity was compared.", "properties": {"density": {"bar": "met", "least_change_taken_as_resolved": "10%"}, "Young's modulus": {"bar": "missed, with an error in a change of 20%, against a bar of 13% and 44% for predicting no change", "least_change_taken_as_resolved": "22%"}, "refractive index": {"bar": "missed, with an error in a change of 11%, against a bar of 3.5% and 22% for predicting no change", "least_change_taken_as_resolved": "13%"}, "mean bond length": {"bar": "missed, with an error in a change of 2.7% among films, against a bar of 2% and 22% for predicting no change", "least_change_taken_as_resolved": "4%"}, "mean coordination number": {"bar": "missed, with an error in a change of 13% (15% among films), against a bar of 10% and 69% for predicting no change", "least_change_taken_as_resolved": "17%"}}, "failed": {"Tauc gap, between like materials": "an error in a change of 29%, against a bar of 9% and 24% for predicting no change"}}, "doubts": ["Its gap in r²SCAN is under 0.25 eV on the spectrum's finer mesh, and defect levels often inflate such a cell's ε∞, which here is 15.2."], "atoms_in_the_cell": {"Ge": 34, "Si": 30, "Te": 36}, "density_g_per_cm3": 4.649, "youngs_modulus_gpa": 44.934, "mean_coordination": 3.3, "mean_bond_length_angstrom": 2.522, "formation_energy_ev_per_atom": 0.106, "static_dielectric_constant": 19.293, "refractive_index": 4.204, "tauc_gap_ev": 0.569, "bulk_modulus_gpa": 30.286, "shear_modulus_gpa": 17.935, "electronic_dielectric_constant": 15.152, "hse06_gap_between_levels_at_gamma_ev": 0.791, "failures": [], "structure_from_the_learned_potential": {"cubic_cell_side_angstrom": 14.147, "positions_angstrom": {"Ge": [[6.878, 1.464, 6.735], [7.322, 14.034, 10.422], [7.029, 3.096, 2.455], [9.005, 4.792, 5.101], [4.241, 11.981, 12.649], [7.154, 2.304, 10.558], [7.152, 11.476, 7.588], [1.754, 13.537, 3.476], [2.683, 11.534, 7.239], [4.757, 9.708, 13.499], [10.075, 6.433, 0.872], [10.18, 13.82, 8.145], [9.406, 13.521, 11.58], [10.865, 5.14, 6.64], [3.867, 5.658, 8.807], [12.199, 7.731, 3.561], [12.423, 3.794, 5.149], [13.391, 2.026, 8.353], [6.245, 5.19, 8.192], [7.107, 2.088, 0.18], [11.767, 7.649, 6.516], [3.803, 4.946, 0.816], [12.159, 13.87, 4.503], [3.045, 0.721, 1.803], [3.344, 9.98, 3.584], [2.897, 9.0, 7.135], [7.11, 9.186, 14.131], [4.855, 12.283, 8.297], [8.498, 2.393, 4.478], [4.677, 12.949, 0.807], [6.759, 5.528, 12.291], [7.76, 6.791, 14.116], [7.106, 6.576, 10.071], [2.953, 4.23, 3.208]], "Si": [[4.626, 10.572, 1.606], [1.718, 1.124, 10.682], [3.743, 8.037, 9.2], [12.797, 5.768, 10.014], [0.71, 13.0, 7.17], [3.934, 0.724, 10.211], [1.821, 12.195, 12.494], [10.185, 3.798, 12.248], [0.157, 4.206, 9.109], [12.257, 12.369, 2.624], [9.845, 3.798, 8.434], [4.894, 2.607, 11.061], [9.671, 11.112, 5.351], [11.145, 12.662, 6.286], [5.152, 12.952, 10.664], [0.335, 14.115, 9.216], [7.532, 3.177, 8.383], [14.11, 2.304, 6.065], [1.777, 5.22, 7.649], [0.399, 11.746, 2.468], [4.409, 5.668, 12.722], [10.563, 5.081, 10.28], [7.807, 13.767, 8.089], [7.921, 3.424, 12.452], [1.475, 3.465, 10.874], [9.426, 12.615, 13.796], [3.439, 7.785, 12.962], [11.056, 1.832, 8.82], [3.575, 4.507, 10.884], [0.269, 0.158, 5.217]], "Te": [[4.623, 2.006, 13.532], [9.552, 7.388, 10.183], [11.702, 13.466, 0.397], [1.151, 7.213, 6.219], [6.682, 5.867, 5.741], [9.078, 10.309, 12.816], [4.272, 0.705, 7.666], [1.131, 0.399, 13.055], [1.004, 10.677, 0.214], [13.037, 11.184, 7.058], [9.536, 6.846, 3.417], [12.755, 8.072, 9.056], [9.408, 9.043, 6.764], [6.298, 5.723, 1.96], [11.127, 2.001, 3.571], [13.527, 5.304, 3.374], [4.768, 8.687, 5.335], [2.276, 3.298, 6.111], [7.471, 12.267, 5.044], [1.117, 2.615, 2.144], [3.676, 12.309, 4.825], [0.196, 3.802, 13.017], [10.584, 10.517, 3.048], [4.759, 2.095, 3.489], [1.958, 8.38, 10.956], [7.453, 13.62, 0.998], [11.991, 8.146, 0.78], [0.735, 9.624, 3.812], [13.465, 6.327, 12.378], [10.903, 12.151, 10.002], [10.953, 4.005, 0.505], [11.156, 1.525, 11.448], [5.951, 8.935, 10.01], [2.258, 7.172, 0.954], [6.943, 9.961, 2.465], [0.594, 11.7, 10.343]]}}, "structure_relaxed_by_dft": {"cubic_cell_side_angstrom": 14.134, "positions_angstrom": {"Ge": [[6.865, 1.415, 6.649], [7.304, 14.007, 10.371], [6.983, 3.052, 2.439], [8.995, 4.878, 5.032], [4.314, 12.034, 12.746], [7.177, 2.295, 10.488], [7.176, 11.404, 7.571], [1.799, 13.587, 3.441], [2.728, 11.531, 7.222], [4.795, 9.713, 13.533], [10.06, 6.319, 0.921], [10.175, 13.783, 8.105], [9.356, 13.473, 11.569], [10.828, 5.149, 6.644], [3.866, 5.68, 8.783], [12.162, 7.822, 3.59], [12.448, 3.855, 5.176], [13.346, 2.032, 8.335], [6.238, 5.2, 8.152], [7.134, 2.046, 0.161], [11.781, 7.587, 6.503], [3.713, 4.923, 0.815], [12.176, 13.881, 4.504], [2.937, 0.848, 1.669], [3.322, 9.918, 3.581], [2.825, 8.997, 7.196], [7.13, 9.102, 0.029], [4.893, 12.241, 8.287], [8.493, 2.479, 4.511], [4.695, 13.005, 0.982], [6.768, 5.458, 12.293], [7.781, 6.712, 14.109], [7.124, 6.536, 10.079], [2.815, 4.15, 3.19]], "Si": [[4.652, 10.591, 1.655], [1.75, 1.154, 10.702], [3.731, 8.05, 9.258], [12.781, 5.749, 9.972], [0.776, 13.005, 7.145], [3.946, 0.72, 10.193], [1.897, 12.245, 12.516], [10.223, 3.761, 12.204], [0.165, 4.192, 9.093], [12.262, 12.428, 2.581], [9.789, 3.779, 8.391], [4.92, 2.619, 10.994], [9.684, 11.097, 5.309], [11.165, 12.625, 6.264], [5.139, 12.928, 10.67], [0.412, 14.133, 9.19], [7.5, 3.157, 8.291], [14.115, 2.307, 6.05], [1.754, 5.231, 7.635], [0.421, 11.799, 2.421], [4.419, 5.631, 12.717], [10.542, 5.069, 10.224], [7.807, 13.721, 8.04], [7.964, 3.369, 12.409], [1.48, 3.502, 10.889], [9.436, 12.592, 13.788], [3.5, 7.773, 12.986], [11.018, 1.819, 8.781], [3.59, 4.511, 10.852], [0.308, 0.164, 5.204]], "Te": [[4.647, 2.015, 13.47], [9.568, 7.411, 10.123], [11.746, 13.434, 0.314], [1.068, 7.213, 6.21], [6.642, 5.916, 5.69], [9.1, 10.269, 12.852], [4.283, 0.662, 7.639], [1.026, 0.415, 13.02], [0.953, 10.691, 0.175], [13.076, 11.194, 7.066], [9.486, 6.962, 3.418], [12.747, 8.088, 9.055], [9.329, 8.924, 6.582], [6.25, 5.649, 1.987], [11.144, 2.021, 3.598], [13.486, 5.429, 3.398], [4.709, 8.639, 5.415], [2.314, 3.255, 6.177], [7.491, 12.283, 5.016], [0.846, 2.579, 2.292], [3.701, 12.282, 4.784], [0.282, 3.863, 13.091], [10.556, 10.619, 2.945], [4.701, 2.039, 3.481], [1.938, 8.326, 11.021], [7.502, 13.579, 1.068], [11.913, 8.102, 0.807], [0.682, 9.661, 3.768], [13.316, 6.299, 12.372], [10.859, 12.082, 9.985], [11.016, 3.888, 0.477], [11.143, 1.467, 11.388], [5.957, 8.89, 10.114], [2.31, 7.218, 1.024], [6.949, 9.876, 2.515], [0.569, 11.77, 10.378]]}}, "run_times": ["melt and quench on a learned NEP in LAMMPS, and an anneal on PET-MAD-S 1.6, 6 runs (100 atoms): 837 to 1,105 s each on 4 vCPUs (AMD EPYC, Intel Xeon).", "r²SCAN+rVV10 relaxation in VASP, 6 runs (100 atoms): 405 to 757 s each on 16 vCPUs (AMD EPYC, Intel Xeon).", "r²SCAN response to a field in VASP, 4 runs (100 atoms): 2,141 to 5,969 s each on 16 vCPUs (AMD EPYC, Intel Xeon).", "r²SCAN+rVV10 force constants in VASP, 4 runs (100 atoms): 359 to 680 s each on 16 vCPUs (AMD EPYC, Intel Xeon).", "r²SCAN+rVV10 elastic constants in VASP, 6 runs (100 atoms): 793 to 1,011 s each on 16 vCPUs (AMD EPYC).", "HSE06 levels in VASP, 4 runs (100 atoms): 165 to 191 s each on 16 vCPUs (AMD EPYC).", "r²SCAN optical spectrum in VASP, 4 runs (100 atoms): 413 to 854 s each on 16 vCPUs (AMD EPYC)."]}